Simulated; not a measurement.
{"formula": "CaAg3Fe4O12", "space_group": "Im-3", "property": "altermagnetism and spin splitting", "method": {"name": "r²SCAN+U (U = 2.5 eV on Fe)", "program": "The DFT code and BoltzTraP2 26.3.1", "known_error": "Its classing of a given order agreed with a second analysis for all 137 antiferromagnets in our tests, and r²SCAN overstated the largest splitting by 40% in the one metal that we set against photoemission (Yang et al., arXiv:2405.12575)."}, "notes": ["These values belong to the calculated collinear order, which may well not be the real one, and another order would have others.", "The remaining notes are on the crystal's structure and ground state.", "r²SCAN+U can choose the wrong magnetic order, or give one to a crystal that really has none."], "caution": "Some of these results are doubtful; see the notes after them.", "values": {"is_altermagnet": true, "largest_spin_moment_within_a_sphere_μB": 3.84, "wave_type": "d", "mean_splitting_in_the_top_1_eV_of_filled_states_eV": 0.024, "mean_splitting_in_the_bottom_1_eV_of_empty_states_eV": 0.055, "largest_splitting_in_those_filled_states_eV": 0.14, "largest_spin_polarisation_of_a_current_percent": 5, "is_clearly_below_other_sorts_of_order": false, "best_other_order_less_best_altermagnet_meV_per_magnetic_atom": -3.8}, "structure": {"cell": {"a": 7.531}, "sites": [["Ag", "6b", 0, 0.5, 0.5], ["Ca", "2a", 0, 0, 0], ["Fe", "8c", 0.25, 0.25, 0.25], ["O", "24g", 0, 0.1781, 0.3]], "relaxed_in": "r²SCAN+U (U = 2.5 eV on Fe)", "starting_structure": "a calculated one from the Open Quantum Materials Database"}, "ground_state": {"method": "r²SCAN+U", "program": "dft", "energy_above_hull_meV_per_atom": 28, "magnetic_order": "antiferromagnetic"}, "notes_on_the_results": {"notes": ["In the calculated order, spins are opposed in 2/3 of the Fe–Fe pairs at 3.77 Å and in 2/3 at 5.33 Å. The real crystal's pattern can be another.", "It is an altermagnet, of d-wave type. No translation or inversion takes one spin's atoms to the other's, but a twofold rotation does. So the two spins' bands are split, with a sign that changes across two surfaces through Γ. Of the orders that were searched, the best that isn't an altermagnet lies within 4 meV per Fe of it, which is too close to rank. That compares the best order of each sort on the structure and k-points of the search's rougher runs, and so leaves out what each gains by relaxing. An order that alternates from cell to cell is no altermagnet. For each of the 4 distinct ways to double the cell, the one that is most like this order was also run, with no atom moved from this order's own relaxed structure. The lowest of those, which alternates across the (100) planes, lies within 4 meV per Fe of it, which is too close to rank. The energy that is given for the best other order counts the lowest of the doubled cells too.", "The splittings leave out spin–orbit coupling, and are between each band and the same band of the other spin at its k-point. A mean splitting is over a mesh of 1,009 k-points that is skewed to keep off the planes where symmetry allows no splitting. The largest splitting found in the top 1 eV of the filled states is 0.14 eV, between −0.01 and +0.13 eV from the Fermi level, at a point near k = (0.44, 0.42, 0.31). Bands are paired in order of energy, which understates a splitting where they cross. By BoltzTraP2, at 300 K and with one relaxation time for both spins, a current is polarised by up to 5%, one way along [0 2 3] and the other way along [0 2 −3]. Here k is in the reciprocal axes of the conventional cell.", "The remaining notes are on the crystal's structure and ground state.", "In its magnetic order, a distortion strains the crystal by up to 0.6%, which is averaged out in the structure that is given.", "The ground state's Fermi level lies about 0.4 eV below a gap of about 0.5 eV, with 1 hole between them for every 20 atoms.", "The crystal comes out as a metal with its U, which suits insulators: a U favours moments, and an order of charges or orbitals that would open a gap can be missed."]}, "run_times": {"this_property": ["r²SCAN+U single point with band energies (20 atoms, 500 k-points, bands at 504 k-points, spin-polarised): 2.2 min on 16 vCPUs (Intel Xeon).", "BoltzTraP2, band interpolation and Boltzmann transport for one spin (20 atoms, 4 bands, 282 irreducible k-points): 3 s on 16 vCPUs (AMD EPYC).", "r²SCAN+U single point, 5 runs (spin-polarised): from 16 s (20 atoms, 6×6×6 k-mesh) to 2.3 min (40 atoms, 108 k-points) on 16 vCPUs, summing to 6.4 min.", "Together these used 2.3 vCPU-hours."]}}